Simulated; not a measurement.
{"formula": "RbFeBr3", "space_group": "C2/c", "property": "magnetic ground state among collinear orders", "method": {"name": "r²SCAN+U+rVV10 (U = 2.5 eV on Fe)", "program": "dft", "known_error": "On oxides and halides with a U in our tests, it told rightly whether a magnet has a net moment or is an antiferromagnet in 158 of 184, missed measured ordered moments by 0.3 μB on average, and gave an order to 10 of 11 that really have none. Its competing phases and elements may have used any of our builds. Put on one zero, their energies agreed within 0.13 meV per atom in nine of ten, but about one magnetic run in fifty ended in another state."}, "notes": ["The moments are spins alone, and a site's is that within a sphere whose radius is about 0.4 of its atom's shortest bond.", "In our tests on five chlorides and bromides, the gap in r²SCAN with a U was up to 1.5 eV too narrow.", "With a U, an order of the d orbitals can distort a crystal far more than it really does."], "caution": "Some of these results are doubtful; see the notes after them.", "values": {"magnetic_order": "antiferromagnetic", "kind_of_order_is_decided_in_this_method": true, "net_moment_μB_per_formula_unit": 0.0, "site_moments_μB": {"Fe": [3.61, -3.61]}, "list_of_orders": [{"order": "the ground state's order (spins opposed in all of the Fe–Fe pairs at 3.16 Å, none at 7.34 Å and all at 7.40 Å)", "energy_meV_per_magnetic_atom": -5.5}, {"order": "spins opposed in all of the Fe–Fe pairs at 3.16 Å, all at 7.34 Å and half at 7.40 Å", "energy_meV_per_magnetic_atom": -5.3}, {"order": "spins opposed in all of the Fe–Fe pairs at 3.16 Å, none at 7.34 Å and none at 7.40 Å", "energy_meV_per_magnetic_atom": -4.5}, {"order": "spins opposed in half of the Fe–Fe pairs at 3.16 Å, all at 7.34 Å and half at 7.40 Å", "energy_meV_per_magnetic_atom": -4.1}, {"order": "parallel spins", "energy_meV_per_magnetic_atom": 0}]}, "structure": {"cell": {"a": 7.338, "b": 12.854, "c": 6.316, "beta": 94.09}, "sites": [["Rb", "4e", 0, 0.3283, 0.25], ["Fe", "4a", 0, 0, 0], ["Br", "4e", 0, 0.8337, 0.25], ["Br", "8f", 0.2495, 0.0807, 0.2829]], "relaxed_in": "r²SCAN+U+rVV10 (U = 2.5 eV on Fe)", "starting_structure": "a calculated one, made by putting other elements into a structure from the Materials Project or the Crystallography Open Database and relaxing it with the learned potential PET-OMat"}, "ground_state": {"method": "r²SCAN+U+rVV10", "program": "dft", "energy_above_hull_meV_per_atom": 0}, "notes_on_the_results": {"notes": ["By their coarse meshes of k-points, the list's energies can be several meV off.", "The crystal's relaxation began in space group P6_3/mmc with 10 atoms in the primitive cell, and didn't keep that symmetry.", "Spins are opposed in all of the Fe–Fe pairs at 3.16 Å. The spins form alternating (011) layers, 2.8 Å apart. In the usual hexagonal axes of the undistorted crystal, they are (102) layers.", "This is the lowest state found from ten collinear starts. The list's distances and energies, per Fe, are from rougher runs with fewer k-points, on the structure relaxed from parallel spins. With the full k-points, and relaxed only where that promised a gain, this state lies 5.5 meV per Fe below parallel spins. Relaxing this order promised next to no gain, so its structure is the one to which the parallel start relaxed. The list leaves out further states, from −4.0 up.", "The electrons with a U may settle in several states, and this is the lowest that a search found in this cell. The orbitals with a U have less symmetry than the starting structure, and the atoms were free to follow. A run that starts from free atoms' orbitals, with high parallel spins, ends instead in another insulating state. That lies 6 meV per atom above the lowest state that a search of the orbitals finds, with both on a starting guess that a learned potential had relaxed and DFT hadn't."]}}